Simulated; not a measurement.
{"fragment": "Zr(C2H5)I3", "formula": "ZrC2H5I3", "face": "D0₂₃-ZrAl₃(110)", "about": "Part of a network of reactions for the thermal atomic layer deposition of ZrAl3 on itself. The slab was cut from the crystal at rev-vdW-DF2's lattice (a = 4.007, c = 17.296 Å), and is 8.6 Å thick, with its lowest 57% of atoms held and Al outermost. In rev-vdW-DF2 it had the lowest surface energy of 26 endings of 5 low-index faces that aren't polar, each in its smallest cell, at chemical potentials midway between those of the film's equilibria with its two neighbouring solids. In rev-vdW-DF2's tests of this slab with Cl, CO and an adatom, a finer k-mesh than the energies' moved an energy of adsorption by up to 0.03 eV (1.9%), a wider cell (where the site was the same) by 0.01 eV (0.7%), and more held layers by 0.05 eV (3.6%), where the percentages are of those energies' mean size. The film is taken to be this form of the crystal, though it may grow in another, or be amorphous.", "method": "Plane-wave PAW DFT. rev-vdW-DF2 made the structures and vibrations, from starts that learned potentials proposed, and r²SCAN+rVV10, optB88-vdW and RPBE are single points on those structures. optB88-vdW is close kin to rev-vdW-DF2, so their agreement shows little, and RPBE has no dispersion, so it binds large fragments too weakly. A star marks what is adsorbed. Each fragment is alone in its cell on a clean face, where a film that grows is crowded and rough. Energies are electronic, with no zero-point energy unless they say so. The slab is Al66Zr18, with its lowest 48 atoms held, in a cell of 1.47 nm² by 25 Å, with a dipole correction. Its k-mesh is 2×2 shifted for structures and 3×3 shifted for energies, which are extrapolated from a Gaussian smearing of 0.2 eV. Each energy had a search for lower electronic states. rev-vdW-DF2's also tested for a magnet, and the other methods have spin only where it found one. Free molecules and solids were relaxed in rev-vdW-DF2 too, in cells and meshes of their own, and each method has one cutoff for them and the slab. Atoms count as bonded within 1.22 times the sum of their covalent radii plus 0.1 Å, and hollows of different stacking aren't told apart. Wavenumbers are with the slab held still, so by the reduced mass the stretch of a bond to one of its atoms is too low, by up to about half where that atom is much the lighter.", "search": "The learned potential PET-MAD relaxed 112 starts, which were made by docking it at random sites. It then tried 96 changes to the lowest. Another learned potential relaxed 144 more starts. DFT relaxed 5 of the proposed structures.", "known_errors": ["Against 9 binding energies of H, O and small molecules on Ru, Rh and Ir, derived from measurements, the mean absolute error was 0.33 eV (29% of the mean size) in rev-vdW-DF2, 0.49 (43%) in r²SCAN+rVV10, 0.33 (29%) in optB88-vdW and 0.29 (25%) in RPBE. In rev-vdW-DF2, all of them were too strong. RPBE's error is mostly that of NH₃ and two alkanes, which it binds too weakly or not at all. In rev-vdW-DF2, 7 differences between them of over 0.2 eV (0.61 on average) were 25% off, and 100% had the right sign. So rev-vdW-DF2 missed our pass mark (0.2 eV and 25%, with differences under 50% off and 85% right in sign). Trends between faces are barely tested. No measured case had a halogen, a precursor or a large ligand, or was on Mo or a compound.", "In all 26 whole reactions that were checked against tabulated enthalpies (of metal halides, carbonyls and RuO₄), all four methods put the way from the gaseous precursor to the film too far uphill, by a mean 1.6 to 1.9 eV a molecule (47% to 57% of the mean size). Their spread doesn't show this error, and how it's shared among the steps is unknown.", "A random 75 early fragments were searched again, about three times as hard and from another seed. In rev-vdW-DF2 that found a state over 0.1 eV lower (3% of a mean formation energy) in 6 of them, by at most 0.8 eV. The larger ones among them had had about 50 to 65 starts on PET-MAD, where later ones have 112."], "first_starts_that_became_something_else_on_PET-MAD": {"Zr(C2H5)I2* + I*": 4, "ZrI3* + C2H5*": 1}, "formation_energy_eV": {"reaction": "Zr(solid) + 2 CH4(g) + 3 HI(g) → Zr(C2H5)I3* + 3 H2(g)", "rev-vdW-DF2": -5.1, "r²SCAN+rVV10": -5.43, "optB88-vdW": -5.29, "RPBE": -3.26, "range": "2.17 eV, 45% of their mean size (0.33 eV without RPBE)", "signs": "agree"}, "in_rev-vdW-DF2": {"bonded": "Zr to 4 Al and 1 Zr; C to 1 Al; I to 1 Al (×3)", "bonds_to_the_slab_Å": {"Zr1–Al(s)": [2.91, 3.1, 3.17, 3.21], "Zr1–Zr(s)": [3.02], "C2–Al(s)": [2.2], "I9–Al(s)": [2.75], "I10–Al(s)": [2.8], "I11–Al(s)": [2.85]}, "own_bonds_Å": {"Zr1–C2": 2.49, "Zr1–H4": 2.16, "C2–C5": 1.54, "Zr1–I9": 2.98, "Zr1–I10": 2.94, "Zr1–I11": 2.89}, "bader_charge_e": -1.29, "bader_charges_e": {"Zr1": 1.3, "C2": -0.66, "C5": 0.02, "I9": -0.65, "I10": -0.62, "I11": -0.6}, "work_function_eV": {"clean": 4.21, "with_it": 4.14}, "d_band_centre_of_the_bonded_atoms_when_clean_eV": 1.24, "largest_move_of_a_slab_atom_Å": 0.25, "poses_and_their_eV_above_it_on_the_structures_mesh": [["Zr to 4 Al and 1 Zr; C to 1 Al; I to 1 Al (×3)", 0.0], ["Zr to 4 Al and 1 Zr; C to 1 Al; I to 1 Al (×3)", 0.02], ["Zr to 4 Al and 1 Zr; C to 1 Al; I to 1 Al (×3)", 0.07], ["Zr to 5 Al; C to 1 Al; I to 1 Al (×3)", 0.19]], "structure_Å": "Zr1 0.00 0.00 1.57; C2 -0.11 2.43 2.12; H3 0.90 2.87 2.16; H4 -0.08 1.66 2.95; C5 -1.15 3.46 2.59; H6 -2.18 3.08 2.48; H7 -0.99 3.72 3.65; H8 -1.08 4.39 2.00; I9 0.10 -2.76 2.71; I10 2.74 0.19 2.62; I11 -2.70 0.02 2.59; Zr(s) 0.15 -0.26 -1.43; Al(s) 2.64 -0.75 -0.02; Al(s) 0.70 -2.72 0.03; Al(s) -2.50 0.28 -0.24; Al(s) -0.40 2.37 -0.07"}, "run_times": ["a search for a fragment's poses with the learned potential PET-MAD (95 atoms): 696 s on 16 vCPUs (Intel Xeon).", "relaxations with a learned potential, and not DFT (95 atoms): 29 s on one shared H100.", "rev-vdW-DF2 relaxation of a slab, 6 runs (84 to 95 atoms): 34 to 255 s each on 16 vCPUs (AMD EPYC, Intel Xeon).", "rev-vdW-DF2 single point on a slab, with a search for lower electronic states, 3 runs (84 to 95 atoms): 63 to 482 s each on 16 vCPUs (AMD EPYC, Intel Xeon).", "r²SCAN+rVV10 single point on a slab, with a search for lower electronic states, 2 runs (84 to 95 atoms): 99 to 219 s each on 16 vCPUs (AMD EPYC, Intel Xeon).", "optB88-vdW single point on a slab, with a search for lower electronic states, 2 runs (84 to 95 atoms): 56 to 62 s each on 16 vCPUs (AMD EPYC, Intel Xeon).", "RPBE single point on a slab, with a search for lower electronic states, 2 runs (84 to 95 atoms): 31 to 60 s each on 16 vCPUs (AMD EPYC, Intel Xeon).", "rev-vdW-DF2 force constants of an adsorbate by finite differences in the DFT code, 2 runs (95 atoms): 353 to 431 s each on 16 vCPUs (AMD EPYC)."]}